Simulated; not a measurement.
{"material": "amorphous Ti₈₉Si₁₁ oxide", "nominal_atomic_percent": {"O": 66.67, "Si": 3.67, "Ti": 29.67}, "how_its_cells_were_made": "The learned potential PET-MAD-S 1.6 cooled 6 melts of about 100 atoms (starting temperature 2600 to 3300 K) at 58 to 72 K/ps, with its pressure corrected to DFT's, to 45% of their starting temperature, and then to 300 K in a few ps. VASP, in r²SCAN+rVV10 without spin, then relaxed each glass's atoms and volume at 0 K. Springs kept the hot anions from pairing. So fast a quench leaves more disorder than a real glass has, and the composition may really crystallise or unmix.", "cell": "Number 6 of 6. One cell's values scatter about the glass's.", "atoms_in_the_cell": {"O": 66, "Si": 4, "Ti": 29}, "structure": {"method": "A learned potential's quench, last relaxed in r²SCAN+rVV10 by our DFT code.", "cubic_cell_side_angstrom": 10.498, "positions_angstrom": {"O": [[0.56, 10.08, 8.41], [6.86, 1.57, 4.79], [7.14, 3.77, 9.24], [1.99, 7.2, 3.98], [0.25, 4.78, 7.19], [0.5, 2.77, 9.27], [8.82, 2.98, 7.36], [2.18, 2.86, 7.1], [1.21, 3.57, 1.47], [8.86, 8.88, 6.3], [0.05, 5.29, 3.13], [2.19, 6.13, 9.24], [7.34, 1.76, 2.16], [4.61, 4.81, 5.1], [6.91, 8.35, 7.93], [8.19, 1.37, 9.92], [2.99, 9.81, 4.57], [4.37, 3.66, 7.87], [9.6, 8.05, 3.38], [3.26, 8.98, 1.99], [7.63, 0.43, 7.34], [7.47, 3.97, 4.15], [9.98, 8.2, 0.25], [4.9, 7.14, 3.19], [5.44, 10.44, 0.92], [7.91, 5.65, 7.5], [1.31, 1.35, 4.0], [7.98, 6.52, 9.97], [5.15, 7.61, 0.69], [4.3, 2.27, 5.63], [2.78, 1.3, 1.47], [9.25, 0.71, 4.58], [5.09, 5.21, 10.1], [9.65, 2.42, 2.41], [1.65, 7.05, 1.3], [0.65, 7.18, 5.99], [4.5, 9.41, 8.93], [0.27, 0.97, 0.53], [5.09, 3.21, 2.97], [6.48, 7.0, 5.54], [2.39, 9.22, 10.19], [3.38, 0.29, 6.98], [8.93, 6.06, 5.29], [7.39, 9.39, 4.05], [2.8, 3.93, 10.15], [3.95, 7.87, 5.9], [5.24, 6.13, 7.9], [2.77, 1.25, 9.26], [3.29, 5.37, 1.81], [0.94, 9.75, 2.43], [6.23, 5.37, 1.81], [6.64, 3.74, 6.43], [0.24, 1.37, 6.56], [5.74, 9.96, 5.99], [4.49, 0.71, 3.38], [10.06, 7.27, 8.35], [1.99, 8.35, 7.46], [5.62, 1.35, 8.37], [10.43, 5.58, 10.4], [9.72, 3.32, 4.78], [7.39, 7.71, 2.09], [0.72, 9.65, 5.53], [1.98, 3.94, 4.43], [8.69, 10.0, 1.79], [5.15, 2.69, 0.56], [2.86, 5.55, 6.85]], "Si": [[8.27, 8.82, 2.82], [0.33, 0.7, 5.12], [9.56, 6.86, 9.92], [5.98, 6.96, 1.97]], "Ti": [[3.03, 3.87, 5.84], [4.36, 0.41, 5.17], [2.44, 9.92, 8.48], [7.45, 2.12, 8.47], [5.98, 9.9, 7.84], [6.75, 5.48, 9.09], [1.06, 8.76, 0.95], [5.52, 1.56, 1.9], [8.35, 2.36, 3.74], [1.21, 6.2, 7.59], [4.35, 9.19, 0.34], [2.27, 8.34, 5.48], [4.81, 4.3, 1.39], [1.64, 2.17, 0.18], [4.89, 6.38, 6.13], [8.34, 4.32, 6.07], [3.16, 7.15, 2.58], [0.27, 2.9, 7.56], [5.81, 3.36, 4.8], [10.32, 6.67, 4.27], [7.69, 10.49, 5.48], [7.83, 7.31, 6.65], [2.47, 0.2, 2.84], [1.64, 5.21, 0.53], [3.76, 5.07, 8.84], [0.51, 3.56, 3.34], [3.85, 1.91, 7.92], [9.02, 1.11, 1.06], [0.02, 8.87, 7.23]]}}, "density": {"method": "The volume that VASP's r²SCAN+rVV10 gave after the learned potential's quench.", "known_error": "It was 4% from the measured density (root mean square) in 45 oxide glasses and dense films.", "g_per_cm3": 3.67}, "thermal_conductivity": {"method": "Calculated by the harmonic theory of Allen and Feldman, in r²SCAN+rVV10 without spin, by our plane-wave PAW DFT code. That relaxed the cell's atoms again at its volume, to 0.003 eV/Å, and found its force constants by perturbation theory, at 500 eV and Γ. They were interpolated to 4×4×4 wavevectors, with the long-ranged forces of the Born charges. A mode's diffusivity sums its couplings to the others by the heat flux, and we gave that sum's delta function a Gaussian's standard deviation of 1.3 meV, which is four spacings of the lower half of the modes. The modes have Bose–Einstein statistics, and the structure is frozen at every temperature. Anharmonicity, the long free paths of sound waves, any electrons' heat and a film's interfaces are left out.", "known_error": "It usually reads low, and it failed its check on films. For about 55 bulk oxide glasses at room temperature, it gave a median 0.8 of the measured value, and 0.65 to 1.1 for eight in ten. About a quarter of those were measured as diffusivities, which we multiplied by our own heat capacities. For 19 oxide and nitride films the median was 0.8 too, but that range was 0.5 to 1.6, and it predicted the changes between one laboratory's films no better than assuming none. In–Zn and In–Ga–Zn oxides read 0.45 to 0.75, and no oxide of Hf or Zr could be checked. Other temperatures are nearly unchecked, and the cold values can be much lower still, as Si₃N₄'s was at 100 K.", "at_300_k_w_per_m_k": 1.11, "along_x_y_and_z_at_300_k_w_per_m_k": [1.11, 1.16, 1.05], "by_temperature_w_per_m_k": {"100 K": 0.494, "150 K": 0.724, "200 K": 0.894, "250 K": 1.02, "300 K": 1.11, "400 K": 1.22, "500 K": 1.29, "600 K": 1.33}}, "dielectric_response": {"method": "Perturbation theory in r²SCAN+rVV10 by our DFT code, on a shifted 2×2×2 mesh, with the ions' part from the harmonic modes at Γ. One soft mode can dominate that part in a cell.", "known_error": "These weren't themselves checked against measurements. In 356 oxide cells both constants were a median 2% above those of a method in VASP, whose static constant erred by about 25% against measured oxides. That one was 1.6 to 1.8 times too high for five of nine films with much La or Zr, and only 0.4 to 0.6 of the four highest measured constants, those of Nb₂O₅, SrTa₂O₆, LaLuO₃ and a bismuth borate.", "electronic_dielectric_constant": 4.99, "static_dielectric_constant": 23.9, "mean_born_charges_e": {"O": -2.51, "Si": 4.27, "Ti": 5.13}}, "run_times": ["r²SCAN+rVV10 relaxation, perturbation theory with a field and Allen–Feldman sums in our DFT code (99 atoms): 499 s on 16 vCPUs (AMD EPYC)."]}